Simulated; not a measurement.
{"formula": "Ni9GaSb2", "space_group": "P4/mmm", "property": "orbital make-up of the electronic states", "method": {"name": "r²SCAN, with Löwdin's projections of the states", "program": "our DFT code", "known_error": "In our tests on 61 crystals, our DFT code and VASP agreed within 0.05 eV on a centre and 1 point on a share nine times in ten, but another choice of orbitals often changes a share by 10 to 60% of itself, and typically moves a centre by 0.1 eV, or by 0.3 for an early metal's d and 0.7 for a metal's p."}, "notes": ["Our DFT code projects the states on free atoms' orbitals, made orthogonal by Löwdin's method, and our own script averages over energy, so counts and shares are approximate.", "A shell's centre is the mean energy of the middle 80% of its filled states, over all its element's atoms, and its marks are the means around their 10% and 90% points. Its count includes its share of the bonds, so a formally empty shell has one too.", "Energies are from the Fermi level, and states are counted down to −12 eV, or −17 for Ga 4s, Ga 4p, Sb 5s and Sb 5p. A shell may have gaps between its marks, so its centre is a mean and needn't be a level. Weight in a distant band can pull a mark far out, and the centre too.", "Densities of states are of both spins, and are converged to about 5%, except beside narrow peaks and in dips. Those at the Fermi level are averaged over about 0.1 eV, so beside a steep edge they take in its tail.", "The rest of the states lies in shells that aren't named, such as most elements' outer s, or in no orbital, as between the atoms. Most metals' empty p shells aren't projected on, so their neighbours' counts and shares take in part of that weight.", "These states are calculated without spin–orbit coupling, which would split Sb 5p."], "values": {"filled_shells": {"Ni 3d": {"electrons_per_atom": 8.9, "centre_eV": -2.01, "lower_mark_eV": -3.8, "upper_mark_eV": -0.7}, "Ga 4s": {"electrons_per_atom": 1.3, "centre_eV": -7.56, "lower_mark_eV": -9.6, "upper_mark_eV": -2.8}, "Ga 4p": {"electrons_per_atom": 2.5, "centre_eV": -4.34, "lower_mark_eV": -7.5, "upper_mark_eV": -2.0}, "Sb 5s": {"electrons_per_atom": 1.6, "centre_eV": -11.09, "lower_mark_eV": -12.8, "upper_mark_eV": -4.3}, "Sb 5p": {"electrons_per_atom": 3.5, "centre_eV": -5.58, "lower_mark_eV": -7.8, "upper_mark_eV": -2.8}}, "states_at_the_fermi_level_per_eV_per_atom": 0.38, "mean_states_per_eV_per_atom_in_ranges_from_the_fermi_level": {"−1.5 to 0 eV": 1.86, "−0.3 to 0 eV": 0.62, "0 to 0.3 eV": 0.59, "0 to 1.5 eV": 0.47}, "shares_at_the_fermi_level_percent": {"Ni 3d": 82, "Sb 5p": 11, "Ga 4p": 2, "the rest": 4}, "states_at_the_fermi_level_per_eV_per_atom_of_its_element": {"Ni 3d": 0.41, "Ga 4s": 0.005, "Ga 4p": 0.094, "Sb 5s": 0.007, "Sb 5p": 0.25}}, "structure": {"cell": {"a": 3.652, "c": 10.837}, "sites": [["Ni", "1a", 0, 0, 0], ["Ni", "2e", 0, 0.5, 0.5], ["Ni", "2g", 0, 0, 0.3319], ["Ni", "4i", 0, 0.5, 0.1579], ["Ga", "1c", 0.5, 0.5, 0], ["Sb", "2h", 0.5, 0.5, 0.326]], "relaxed_in": "r²SCAN", "starting_structure": "a calculated one from the Alexandria database"}, "ground_state": {"method": "r²SCAN", "program": "our DFT code", "energy_above_hull_meV_per_atom": 13, "magnetic_order": "none"}, "notes_on_the_results": {"notes": ["Within 1.5 eV of the Fermi level the density of states, per eV and atom and averaged over about 0.1 eV, is highest (3.68) at −1.40 eV. It stays above half of that from −1.73 to −0.78 eV, which reaches beyond those 1.5 eV. Within 1.5 eV of the Fermi level it is lowest (0.27) at the upper end of that range."]}, "run_times": {"this_property": ["Our DFT code, r²SCAN single point with density of states (12 atoms, 400 k-points, 1,944-point k-mesh for the density of states): 22 s on 16 vCPUs (AMD EPYC)."]}}